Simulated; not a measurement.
{"formula": "BAs", "space_group": "F-43m", "property": "refractive index and optical absorption", "method": {"name": "r²SCAN by independent particles, moved to HSE06's gap, without excitons, local fields, phonons or spin–orbit coupling", "program": "dft", "known_error": "In our tests on 54 crystals with direct gaps over 1.2 eV, it missed the refractive index measured below the gap by 3% on average, while Abbe numbers were about a quarter too high, and absorption near the edge was often only half the measured."}, "notes": ["The onsets share the error of HSE06's gap. In our tests on 150 semiconductors to which it gave 1 to 4 eV, HSE06 missed the measured gap by 0.3 eV on average, and was up to about 1 eV too narrow in ionic ones.", "The remaining notes are on the crystal's structure and ground state.", "The gap in r²SCAN is typically 20 to 30% too narrow, by our tests."], "caution": "Some of these results are doubtful; see the notes after them.", "values": {"refractive_index_at_long_wavelengths": 2.91, "electronic_permittivity": 8.5, "refractive_index_at_589_nm": 3.06, "abbe_number": null, "onset_of_direct_absorption_at_1_per_μm_eV": 4.11, "onset_above_band_gap_eV": 2.28, "onset_of_direct_absorption_at_10_per_μm_eV": 4.2, "direct_absorption_at_589_nm_per_μm": 0, "efficiency_of_an_ideal_solar_cell_0.5_μm_thick_by_direct_absorption_percent": 0.0}, "measured": ["The measured refractive index is 3.04, in the near infrared, at room temperature, from transmittance and reflectance, on single crystals (Song et al., arXiv:1911.04914, 2019).", "An index that is measured with visible or near-infrared light lies above its long-wavelength limit, and the more so the nearer the light is to the gap.", "Measured: refractive index 3.04 (at 908 nm, Fabry-Perot interference).", "Measured: refractive index 3.29 (zincblende, 298 K).", "Measured: refractive index 3.04 (zincblende, at 908 nm)."], "structure": {"cell": {"a": 4.784}, "sites": [["B", "4a", 0, 0, 0], ["As", "4c", 0.25, 0.25, 0.25]], "relaxed_in": "r²SCAN", "starting_structure": "a measured one from the Crystallography Open Database"}, "ground_state": {"method": "r²SCAN", "program": "dft", "energy_above_hull_meV_per_atom": 19, "magnetic_order": "none"}, "notes_on_the_results": {"notes": ["Every transition is moved up by 0.67 eV, which makes the least direct gap 4.11 eV, as in HSE06. The band gap in HSE06 is 1.83 eV, and without phonons nothing is absorbed between the two.", "The transition across r²SCAN's least direct gap, at Γ, is allowed: its Kane energy 2|p|²/m is 13 eV, as a mean over polarisations. Several states lie at each end, and the Kane energy is summed over those at one end.", "Up to 11 eV, the mean ε₂, smoothed, has a peak of 41 at 6.7 eV.", "The index rises by 0.1132 from 656 to 486 nm, for an Abbe number of 18.2, which doesn't count, since the crystal absorbs at or near those wavelengths.", "Sunlight (AM1.5G) offers 18.8 mA/cm² above the band gap of 1.83 eV, of which a film 500 nm thick on a mirror, with no reflection at its front, absorbs 0.0. With only the radiative loss of a perfect absorber with that gap, a film's efficiency would be 0.0%. That counts only direct absorption. With so indirect a gap a real film also absorbs with a phonon's help, as silicon does, and could be far more efficient.", "Spin–orbit coupling, which is left out, narrows the band gap by 0.07 eV, and may move the onsets by as much."]}, "run_times": {"this_property": ["HSE06 single point with band energies (2 atoms, 8×8×8 k-mesh, bands at 2 k-points): 7 s on 16 vCPUs (Intel Xeon).", "r²SCAN single point with independent-particle optics, 2 runs (2 atoms, 8×8×8 k-mesh): 2 s (1 k-point for the optics, 5 empty bands) and 3 s (7 empty bands) on 4 vCPUs (Intel Xeon).", "Together these used 2.2 vCPU-minutes."]}}